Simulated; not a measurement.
{"formula": "CaInGaBi", "space_group": "Pmmm", "property": "plasma frequency and Fermi velocity", "method": {"name": "r²SCAN+rVV10", "program": "The DFT code and BoltzTraP2 26.3.1", "known_error": "In our tests on 28 metals, its plasma frequencies missed the measured ones by 13% in the median and were mostly too high, most of all in the magnets Fe and FeSn, at 1.7 and 2.6 times the measured."}, "notes": ["BoltzTraP2 interpolated the bands from 5880 irreducible k-points. The sums over the Fermi surface are at 300 K, without spin–orbit coupling. The plasma frequency is Drude's, unscreened. All electrons are taken to have one mean free path λ, which isn't calculated. Correlations that make electrons heavier are left out."], "values": {"plasma_frequency_eV": 6.57, "rms_fermi_velocity_1e5_m_per_s": 10.5, "resistivity_times_mean_free_path_1e-16_ohm_m2": 12.6, "lowest_plasma_frequency_eV": 6.28, "highest_plasma_frequency_eV": 7.02, "resistivity_times_mean_free_path_along_best_axis_1e-16_ohm_m2": 11.2, "resistivity_times_mean_free_path_along_worst_axis_1e-16_ohm_m2": 13.7}, "structure": {"cell": {"a": 4.503, "b": 4.639, "c": 4.91}, "sites": [["Ca", "1a", 0, 0, 0], ["In", "1g", 0, 0.5, 0.5], ["Ga", "1d", 0.5, 0, 0.5], ["Bi", "1f", 0.5, 0.5, 0]], "relaxed_in": "r²SCAN+rVV10", "starting_structure": "a calculated one from the Alexandria database"}, "ground_state": {"method": "r²SCAN+rVV10", "program": "dft", "energy_above_hull_meV_per_atom": 123, "magnetic_order": "none"}, "notes_on_the_results": {"notes": ["The plasma frequency is 7.02 eV along c, 6.37 along b and 6.28 along a, with a root mean square of 6.57. On their own k-mesh, these sums have 0.39 states per eV and atom at the Fermi level.", "The resistivity times λ is 11.2 × 10⁻¹⁶ Ω m² along c, 13.0 along b and 13.7 along a, with a harmonic mean of 12.6."]}, "run_times": {"this_property": ["r²SCAN+rVV10 single point with band energies (4 atoms, 432 k-points, bands at 128 k-points): 12 s on 4 vCPUs (AMD EPYC).", "r²SCAN+rVV10 single point with band energies, 9 runs (4 atoms, 432 k-points): from 4 s (bands at 320 k-points) to 20 s (bands at 2,940 k-points) on 16 vCPUs (AMD EPYC), summing to 94 s.", "BoltzTraP2, band interpolation and Boltzmann transport, 4 runs (4 atoms): from 10 s (4 bands, 128 irreducible k-points) to 27 s (5 bands, 2,200 irreducible k-points) on 4 vCPUs (Intel Xeon), summing to 58 s.", "BoltzTraP2, band interpolation and Boltzmann transport (4 atoms, 5 bands, 5,880 irreducible k-points): 2.4 min on 32 vCPUs (AMD EPYC).", "Together these used 1.8 vCPU-hours."]}}